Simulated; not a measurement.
{"formula": "C13H14O3", "space_group": "P-1", "property": "spin–orbit splittings at the band edges", "method": {"name": "r²SCAN with spin–orbit coupling", "program": "dft", "known_error": "In our tests on 11 semiconductors with no atom heavier than tellurium, r²SCAN's split-off energies were typically 5% under the measured ones (in Carrier and Wei, arXiv:cond-mat/0403409), while its gaps are usually too narrow, and its spin splittings have had only one test against measurement (Sakano et al., arXiv:1205.3005)."}, "notes": ["The bands, and so the gap, were made self-consistent with spin–orbit coupling, with no atom moved.", "The crystal has an inversion, which with time reversal keeps every level twofold, so no band's spins are split.", "Coordinates of k are in the reciprocal axes of the conventional cell.", "The remaining notes are on the crystal's structure and ground state.", "In a crystal of molecules, the gap in r²SCAN+rVV10 was typically 35 to 45% narrower than by G₀W₀ in our tests."], "structure": {"cell": {"a": 7.985, "b": 8.261, "c": 8.146, "alpha": 90.83, "beta": 85.33, "gamma": 78.9}, "sites": [["C", "2i", -0.0243, 0.2588, 0.3839], ["C", "2i", 0.0423, 0.6623, 0.1535], ["C", "2i", 0.1569, 0.1758, 0.3999], ["C", "2i", 0.178, 0.7091, 0.0362], ["C", "2i", 0.1999, 0.8724, 0.0256], ["C", "2i", 0.2085, 0.0796, 0.5237], ["C", "2i", 0.2867, 0.5904, 0.9343], ["C", "2i", 0.2794, 0.2042, 0.2622], ["C", "2i", 0.3268, 0.9146, 0.9171], ["C", "2i", 0.416, 0.6281, 0.8231], ["C", "2i", 0.4338, 0.7936, 0.8178], ["C", "2i", 0.4743, 0.3284, 0.7125], ["C", "2i", 0.4753, 0.5051, 0.2857], ["H", "2i", 0.0358, 0.6071, 0.615], ["H", "2i", 0.0304, 0.535, 0.1309], ["H", "2i", 0.0669, 0.7753, 0.7335], ["H", "2i", 0.0815, 0.2572, 0.858], ["H", "2i", 0.1104, 0.772, 0.5161], ["H", "2i", 0.0747, 0.6719, 0.2805], ["H", "2i", 0.117, 0.056, 0.6216], ["H", "2i", 0.1173, 0.9685, 0.103], ["H", "2i", 0.2705, 0.4638, 0.9437], ["H", "2i", 0.3415, 0.0224, 0.5307], ["H", "2i", 0.3461, 0.3386, 0.6709], ["H", "2i", 0.3448, 0.0411, 0.9101], ["H", "2i", 0.473, 0.2776, 0.8357], ["H", "2i", 0.4344, 0.7543, 0.3719], ["O", "2i", 0.2373, 0.2586, 0.1316], ["O", "2i", 0.3505, 0.4815, 0.3723], ["O", "2i", 0.4468, 0.1555, 0.2928]], "relaxed_in": "r²SCAN+rVV10", "starting_structure": "a measured one from the Crystallography Open Database"}, "values": {"r²SCAN_gap_without_the_coupling_eV": 3.11, "r²SCAN_gap_with_the_coupling_eV": 3.11, "valence_top_at": "near k = (0.33, 0.08, −0.42)", "conduction_bottom_at": "zone-boundary point k = (0, 0.5, 0)", "valence_spin_splitting_meV": 0, "valence_spin_splitting_coefficient_α_eV_Å": 0, "conduction_spin_splitting_meV": 0, "conduction_spin_splitting_coefficient_α_eV_Å": 0}, "ground_state": {"method": "r²SCAN+rVV10", "program": "dft", "energy_above_hull_meV_per_atom": 187, "magnetic_order": "none"}, "notes_on_the_results": {"notes": ["Without the coupling, neither edge is a threefold level that lies clear of the other bands, so no split-off energy is given.", "The remaining notes are on the crystal's structure and ground state.", "Its volume ends 11% smaller than in the measured structure from which it began. The calculation leaves out thermal and zero-point expansion."]}, "run_times": {"this_property": ["r²SCAN single point, 2 runs (60 atoms): 8 s (3×3×3 k-mesh) and 14 s (90 k-points) on 16 vCPUs (AMD EPYC).", "r²SCAN single point with band energies, 2 runs (60 atoms, 3×3×3 k-mesh): 23 s (bands at 108 k-points) and 24 s (bands at 29 k-points) on 16 vCPUs.", "r²SCAN+SOC single point with band energies (60 atoms, 3×3×3 k-mesh, with a search for the band edges over many further k-points): 17 s on 16 vCPUs (AMD EPYC).", "Together these used 23 vCPU-minutes."]}}